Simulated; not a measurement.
{"material": "monolayer MoSi₂N₄ on VN(100)", "family": "contacts to monolayer semiconductors", "design": {"channel": "MoSi2N4", "contact": "VN", "face": null}, "system": "monolayer MoSi₂N₄ on VN(100)", "channel": "MoSi₂N₄", "contact": "VN", "contact_structure": "rock salt", "contact_face": "(100)", "method": "One unstrained sheet on a slab of the contact, relaxed in r²SCAN+rVV10 by our DFT code, with 0.1 eV of Gaussian smearing, from a structure that the learned potential PET-MAD had chosen and relaxed. The free sheet's HSE06 band edges, with spin–orbit shifts from r²SCAN in VASP, are placed by the electrostatic potential at the sheet's innermost atoms. The values are the cells' weighted mean.", "check_against_measurements": {"summary": "Against published spectra of 18 monolayers on clean conductors (such as those of Bruix et al.), hole barriers were 0.20 eV off (root mean square, and 0.64 at worst), and the change from one channel to another 0.13 eV off, while three monolayer transistors' electron barriers (Xing et al. and Liu et al.) were 0.16 to 0.63 eV under the calculated ones. The change from one contact to another is much less sure: in those spectra it was 0.23 eV off, no better than predicting no change (0.20), and in devices, mostly of thicker flakes that were calculated as one sheet, it was 0.34 eV off against 0.42, a gain that rests on one laboratory's series, with only 5 of 14 large calculated changes measured at half their size or more. One more measured contact gave no result, as its relaxation didn't settle. A later comparison, with one spectrum each of MoSSe, WSSe, PtTe₂, phosphorene, arsenene and PbI₂ (such as that of Sakano et al.), was worse: their hole barriers were 0.38 eV off (0.73 for phosphorene), and a change of channel 0.41 eV, against 0.73 for predicting none. Beyond those, only the dichalcogenides of Mo and W, PtSe₂, InSe and GaSe were compared. The other properties, the metallic compounds and most of the other contacts weren't.", "properties": {"electron barrier": {"bar": "missed, with an error of 0.23 eV in a change of contact in spectra, against 0.20 for predicting no change, though it met the bar in devices and, over all the spectra, for a change of channel", "least_change_taken_as_resolved": "0.45 eV"}, "hole barrier": {"bar": "missed, with an error of 0.23 eV in a change of contact in spectra, against 0.20 for predicting no change, though it met the bar in devices and, over all the spectra, for a change of channel", "least_change_taken_as_resolved": "0.45 eV"}}, "failed": {"a barrier's change between two contacts, against spectra": "an error in a change of 0.23 eV, against a bar of 0.40 and 0.20 for predicting no change, though it beat that against devices"}}, "limits": "This is an ideal, clean and static contact to an undoped sheet, unlike a metal that is evaporated straight onto one. The free sheet's edges are moved rigidly, which leaves out the contact's screening of the gap and the mixing of their states. Barriers read from transistors can be far lower. Only pure Fe, Co and Ni have spin, and no charge density wave is looked for, though a contact's free top layer can relax into one. The sheet can shift one thin slab's work function by up to about 0.3 eV.", "definitions": "The electron barrier is the sheet's conduction edge less the Fermi level, and the hole barrier the Fermi level less its valence edge. The spacing is between the two facing planes of atoms. The work of separation parts the two without letting either relax.", "free_sheet": {"structure": "MoSi₂N₄ type (α₁)", "lattice_A": [2.889, 2.889], "ionisation_energy_eV": 5.873, "electron_affinity_eV": 3.496}, "values": {"electron_barrier_eV": 0.127, "hole_barrier_eV": 2.25, "work_function_of_slab_underside_eV": 3.792, "vacuum_level_change_on_adding_sheet_eV": -0.173, "rigid_work_of_separation_J_per_m2": 0.44, "spacing_between_outer_planes_A": 3.18}, "cells": [{"contact_thickness": "5 planes", "contact_strains": [-0.0015, -0.0117], "area_A2": 57.84, "weight": 0.5, "values": {"electron_barrier_eV": 0.135, "hole_barrier_eV": 2.242, "work_function_of_slab_underside_eV": 3.795, "vacuum_level_change_on_adding_sheet_eV": -0.169, "rigid_work_of_separation_J_per_m2": 0.434, "spacing_between_outer_planes_A": 3.198}, "largest_force_eV_per_A": 0.022, "structure_from_learned_potential": {"cell_A": [[2.889, 0.0, 0.0], [0.0, 20.018, 0.0], [0.0, 0.0, 32.622]], "symbols": ["Mo", "N", "Si", "N", "N", "Si", "N", "Mo", "N", "Si", "N", "N", "Si", "N", "Mo", "N", "Si", "N", "N", "Si", "N", "Mo", "N", "Si", "N", "N", "Si", "N", "Mo", "N", "Si", "N", "N", "Si", "N", "Mo", "N", "Si", "N", "N", "Si", "N", "Mo", "N", "Si", "N", "N", "Si", "N", "Mo", "N", "Si", "N", "N", "Si", "N", "V", "V", "V", "V", "V", "V", "V", "N", "N", "N", "N", "N", "N", "N", "V", "V", "V", "V", "V", "V", "V", "N", "N", "N", "N", "N", "N", "N", "V", "V", "V", "V", "V", "V", "V", "N", "N", "N", "N", "N", "N", "N", "V", "V", "V", "V", "V", "V", "V", "N", "N", "N", "N", "N", "N", "N", "V", "V", "V", "V", "V", "V", "V", "N", "N", "N", "N", "N", "N", "N"], "positions_A": [[2.895, 19.614, 22.074], [2.894, 21.288, 23.326], [2.894, 21.287, 25.062], [4.339, 20.458, 25.572], [2.895, 21.288, 20.799], [2.898, 21.276, 19.079], [4.342, 20.433, 18.579], [4.34, 22.119, 22.064], [4.339, 23.786, 23.321], [4.339, 23.786, 25.058], [5.784, 22.955, 25.563], [4.339, 23.783, 20.788], [4.342, 23.79, 19.066], [5.787, 22.948, 18.533], [2.895, 24.62, 22.062], [2.894, 26.282, 23.337], [2.894, 26.283, 25.073], [4.339, 25.449, 25.573], [2.895, 26.302, 20.811], [2.898, 26.305, 19.091], [4.342, 25.469, 18.578], [4.34, 27.123, 22.086], [4.339, 28.784, 23.361], [4.339, 28.783, 25.096], [5.784, 27.947, 25.593], [4.339, 28.795, 20.835], [4.342, 28.809, 19.115], [5.787, 27.981, 18.58], [2.895, 29.622, 22.11], [2.894, 31.288, 23.382], [2.894, 31.287, 25.116], [4.339, 30.449, 25.615], [2.895, 31.3, 20.866], [2.898, 31.302, 19.15], [4.342, 30.479, 18.632], [4.34, 32.126, 22.129], [4.339, 33.796, 23.385], [4.339, 33.794, 25.119], [5.784, 32.958, 25.622], [4.339, 33.79, 20.866], [4.342, 33.791, 19.145], [5.786, 32.964, 18.637], [2.895, 34.627, 22.123], [2.894, 36.303, 23.37], [2.894, 36.3, 25.104], [4.339, 35.468, 25.613], [2.895, 36.293, 20.85], [2.898, 36.281, 19.132], [4.342, 35.45, 18.633], [4.34, 37.131, 22.103], [4.339, 38.807, 23.344], [4.339, 38.805, 25.08], [5.784, 37.975, 25.591], [4.339, 38.787, 20.815], [4.342, 38.781, 19.092], [5.786, 37.94, 18.584], [-0.006, 17.231, 15.219], [-0.002, 14.218, 15.211], [-0.007, 11.495, 15.21], [0.002, 8.485, 15.222], [-0.007, 5.729, 15.215], [0.001, 2.863, 15.226], [-0.004, -0.053, 15.212], [1.44, 18.592, 15.498], [1.441, 15.728, 15.382], [1.44, 12.858, 15.502], [1.442, 9.988, 15.383], [1.443, 7.121, 15.49], [1.442, 4.28, 15.442], [1.443, 1.42, 15.42], [1.445, 18.588, 13.429], [1.445, 15.728, 13.429], [1.445, 12.868, 13.429], [1.445, 10.009, 13.429], [1.445, 7.149, 13.429], [1.445, 4.29, 13.429], [1.445, 1.43, 13.429], [0.0, 0.0, 13.241], [0.0, 17.158, 13.241], [0.0, 14.298, 13.241], [0.0, 11.439, 13.241], [0.0, 8.579, 13.241], [0.0, 5.719, 13.241], [0.0, 2.86, 13.241], [0.0, 0.0, 11.104], [0.0, 17.158, 11.104], [0.0, 14.298, 11.104], [0.0, 11.439, 11.104], [0.0, 8.579, 11.104], [0.0, 5.719, 11.104], [0.0, 2.86, 11.104], [1.445, 1.43, 11.246], [1.445, 18.588, 11.246], [1.445, 15.728, 11.246], [1.445, 12.868, 11.246], [1.445, 10.009, 11.246], [1.445, 7.149, 11.246], [1.445, 4.29, 11.246], [1.445, 1.43, 9.156], [1.445, 18.588, 9.156], [1.445, 15.728, 9.156], [1.445, 12.868, 9.156], [1.445, 10.009, 9.156], [1.445, 7.149, 9.156], [1.445, 4.29, 9.156], [0.0, 2.86, 9.116], [0.0, 0.0, 9.116], [0.0, 17.158, 9.116], [0.0, 14.298, 9.116], [0.0, 11.439, 9.116], [0.0, 8.579, 9.116], [0.0, 5.719, 9.116], [0.0, 2.86, 7.245], [0.0, 0.0, 7.245], [0.0, 17.158, 7.245], [0.0, 14.298, 7.245], [0.0, 11.439, 7.245], [0.0, 8.579, 7.245], [0.0, 5.719, 7.245], [1.445, 4.29, 7.0], [1.445, 1.43, 7.0], [1.445, 18.588, 7.0], [1.445, 15.728, 7.0], [1.445, 12.868, 7.0], [1.445, 10.009, 7.0], [1.445, 7.149, 7.0]]}, "structure_after_dft": {"cell_A": [[2.889, 0.0, 0.0], [0.0, 20.018, 0.0], [0.0, 0.0, 32.622]], "symbols": ["Mo", "N", "Si", "N", "N", "Si", "N", "Mo", "N", "Si", "N", "N", "Si", "N", "Mo", "N", "Si", "N", "N", "Si", "N", "Mo", "N", "Si", "N", "N", "Si", "N", "Mo", "N", "Si", "N", "N", "Si", "N", "Mo", "N", "Si", "N", "N", "Si", "N", "Mo", "N", "Si", "N", "N", "Si", "N", "Mo", "N", "Si", "N", "N", "Si", "N", "V", "V", "V", "V", "V", "V", "V", "N", "N", "N", "N", "N", "N", "N", "V", "V", "V", "V", "V", "V", "V", "N", "N", "N", "N", "N", "N", "N", "V", "V", "V", "V", "V", "V", "V", "N", "N", "N", "N", "N", "N", "N", "V", "V", "V", "V", "V", "V", "V", "N", "N", "N", "N", "N", "N", "N", "V", "V", "V", "V", "V", "V", "V", "N", "N", "N", "N", "N", "N", "N"], "positions_A": [[2.883, 19.601, 22.03], [2.883, 21.273, 23.267], [2.883, 21.273, 25.002], [4.328, 20.444, 25.504], [2.883, 21.269, 20.776], [2.883, 21.262, 19.043], [4.328, 20.419, 18.559], [4.328, 22.104, 22.02], [4.328, 23.771, 23.264], [4.328, 23.772, 25.0], [5.773, 22.94, 25.496], [4.328, 23.771, 20.769], [4.328, 23.776, 19.033], [5.773, 22.934, 18.525], [2.883, 24.606, 22.022], [2.883, 26.267, 23.282], [2.883, 26.269, 25.017], [4.328, 25.434, 25.508], [2.883, 26.286, 20.793], [2.883, 26.289, 19.061], [4.328, 25.455, 18.562], [4.328, 27.109, 22.046], [4.328, 28.769, 23.305], [4.328, 28.77, 25.04], [5.773, 27.932, 25.528], [4.328, 28.782, 20.814], [4.328, 28.792, 19.081], [5.773, 27.964, 18.569], [2.883, 29.61, 22.067], [2.883, 31.273, 23.323], [2.883, 31.274, 25.056], [4.328, 30.436, 25.548], [2.883, 31.284, 20.839], [2.883, 31.286, 19.11], [4.328, 30.462, 18.613], [4.328, 32.112, 22.083], [4.328, 33.782, 23.323], [4.328, 33.781, 25.057], [5.773, 32.944, 25.553], [4.328, 33.775, 20.837], [4.328, 33.775, 19.105], [5.773, 32.948, 18.61], [2.883, 34.614, 22.076], [2.883, 36.288, 23.308], [2.883, 36.287, 25.042], [4.328, 35.454, 25.544], [2.883, 36.276, 20.822], [2.883, 36.268, 19.092], [4.328, 35.436, 18.61], [4.328, 37.116, 22.057], [4.328, 38.793, 23.283], [4.328, 38.791, 25.018], [5.773, 37.961, 25.522], [4.328, 38.773, 20.791], [4.328, 38.768, 19.055], [5.773, 37.927, 18.565], [0.003, 17.208, 15.251], [0.002, 14.253, 15.246], [0.002, 11.475, 15.244], [0.003, 8.534, 15.252], [0.004, 5.72, 15.244], [0.005, 2.871, 15.257], [0.003, -0.024, 15.244], [1.448, 18.598, 15.543], [1.447, 15.732, 15.466], [1.447, 12.865, 15.547], [1.447, 10.002, 15.472], [1.448, 7.134, 15.528], [1.449, 4.289, 15.512], [1.448, 1.429, 15.49], [1.445, 18.588, 13.398], [1.445, 15.728, 13.398], [1.445, 12.868, 13.398], [1.445, 10.009, 13.398], [1.445, 7.149, 13.398], [1.445, 4.29, 13.398], [1.445, 1.43, 13.398], [0.0, 0.0, 13.337], [0.0, 17.158, 13.337], [0.0, 14.298, 13.337], [0.0, 11.439, 13.337], [0.0, 8.579, 13.337], [0.0, 5.719, 13.337], [0.0, 2.86, 13.337], [0.0, 0.0, 11.287], [0.0, 17.158, 11.287], [0.0, 14.298, 11.287], [0.0, 11.439, 11.287], [0.0, 8.579, 11.287], [0.0, 5.719, 11.287], [0.0, 2.86, 11.287], [1.445, 1.43, 11.313], [1.445, 18.588, 11.313], [1.445, 15.728, 11.313], [1.445, 12.868, 11.313], [1.445, 10.009, 11.313], [1.445, 7.149, 11.313], [1.445, 4.29, 11.313], [1.445, 1.43, 9.247], [1.445, 18.588, 9.247], [1.445, 15.728, 9.247], [1.445, 12.868, 9.247], [1.445, 10.009, 9.247], [1.445, 7.149, 9.247], [1.445, 4.29, 9.247], [0.0, 2.86, 9.264], [0.0, 0.0, 9.264], [0.0, 17.158, 9.264], [0.0, 14.298, 9.264], [0.0, 11.439, 9.264], [0.0, 8.579, 9.264], [0.0, 5.719, 9.264], [0.0, 2.86, 7.37], [0.0, 0.0, 7.37], [0.0, 17.158, 7.37], [0.0, 14.298, 7.37], [0.0, 11.439, 7.37], [0.0, 8.579, 7.37], [0.0, 5.719, 7.37], [1.445, 4.29, 7.106], [1.445, 1.43, 7.106], [1.445, 18.588, 7.106], [1.445, 15.728, 7.106], [1.445, 12.868, 7.106], [1.445, 10.009, 7.106], [1.445, 7.149, 7.106]]}}, {"contact_thickness": "6 planes", "contact_strains": [-0.0015, -0.0117], "area_A2": 57.84, "weight": 0.5, "values": {"electron_barrier_eV": 0.119, "hole_barrier_eV": 2.258, "work_function_of_slab_underside_eV": 3.788, "vacuum_level_change_on_adding_sheet_eV": -0.178, "rigid_work_of_separation_J_per_m2": 0.446, "spacing_between_outer_planes_A": 3.161}, "largest_force_eV_per_A": 0.036, "structure_from_learned_potential": {"cell_A": [[2.889, 0.0, 0.0], [0.0, 20.018, 0.0], [0.0, 0.0, 34.797]], "symbols": ["Mo", "N", "Si", "N", "N", "Si", "N", "Mo", "N", "Si", "N", "N", "Si", "N", "Mo", "N", "Si", "N", "N", "Si", "N", "Mo", "N", "Si", "N", "N", "Si", "N", "Mo", "N", "Si", "N", "N", "Si", "N", "Mo", "N", "Si", "N", "N", "Si", "N", "Mo", "N", "Si", "N", "N", "Si", "N", "Mo", "N", "Si", "N", "N", "Si", "N", "V", "V", "V", "V", "V", "V", "V", "N", "N", "N", "N", "N", "N", "N", "V", "V", "V", "V", "V", "V", "V", "N", "N", "N", "N", "N", "N", "N", "V", "V", "V", "V", "V", "V", "V", "N", "N", "N", "N", "N", "N", "N", "V", "V", "V", "V", "V", "V", "V", "N", "N", "N", "N", "N", "N", "N", "V", "V", "V", "V", "V", "V", "V", "N", "N", "N", "N", "N", "N", "N", "V", "V", "V", "V", "V", "V", "V", "N", "N", "N", "N", "N", "N", "N"], "positions_A": [[1.82, 7.678, 24.244], [1.818, 9.344, 25.507], [1.818, 9.344, 27.244], [3.264, 8.512, 27.746], [1.816, 9.348, 22.976], [1.817, 9.354, 21.255], [3.26, 8.515, 20.724], [3.263, 10.18, 24.25], [3.263, 11.842, 25.525], [3.263, 11.842, 27.261], [4.708, 11.007, 27.76], [3.266, 11.858, 23.0], [3.27, 11.864, 21.281], [4.716, 11.03, 20.76], [1.82, 12.682, 24.274], [1.819, 14.344, 25.547], [1.819, 14.344, 27.282], [3.264, 13.507, 27.78], [1.818, 14.355, 23.023], [1.82, 14.364, 21.303], [3.264, 13.538, 20.777], [3.264, 15.183, 24.294], [3.264, 16.85, 25.56], [3.264, 16.848, 27.294], [4.709, 16.011, 27.795], [3.266, 16.855, 23.042], [3.271, 16.856, 21.324], [4.716, 16.032, 20.809], [1.821, 17.686, 24.304], [1.819, 19.357, 25.557], [1.819, 19.355, 27.291], [3.264, 18.52, 27.797], [1.819, 19.35, 23.037], [1.822, 19.347, 21.316], [3.265, 18.518, 20.812], [3.265, 20.187, 24.293], [3.264, 21.863, 25.539], [3.264, 21.861, 27.274], [4.709, 21.029, 27.784], [3.266, 21.852, 23.017], [3.27, 21.842, 21.297], [4.717, 21.008, 20.796], [1.821, 22.691, 24.272], [1.819, 24.366, 25.516], [1.819, 24.364, 27.252], [3.264, 23.534, 27.763], [1.818, 24.351, 22.987], [1.819, 24.345, 21.265], [3.262, 23.503, 20.755], [3.264, 25.193, 24.249], [3.263, 26.864, 25.504], [3.263, 26.863, 27.241], [4.708, 26.033, 27.749], [3.265, 26.865, 22.976], [3.27, 26.858, 21.256], [4.716, 26.016, 20.749], [-0.012, 17.219, 17.377], [0.002, 14.208, 17.384], [-0.019, 11.476, 17.38], [0.025, 8.523, 17.387], [-0.015, 5.702, 17.384], [0.012, 2.92, 17.382], [-0.01, -0.07, 17.376], [1.437, 18.585, 17.663], [1.433, 15.715, 17.547], [1.438, 12.846, 17.663], [1.445, 9.992, 17.569], [1.448, 7.132, 17.623], [1.447, 4.297, 17.643], [1.438, 1.433, 17.554], [1.445, 18.588, 15.593], [1.445, 15.728, 15.593], [1.445, 12.868, 15.593], [1.445, 10.009, 15.593], [1.445, 7.149, 15.593], [1.445, 4.29, 15.593], [1.445, 1.43, 15.593], [0.0, 0.0, 15.415], [0.0, 17.158, 15.415], [0.0, 14.298, 15.415], [0.0, 11.439, 15.415], [0.0, 8.579, 15.415], [0.0, 5.719, 15.415], [0.0, 2.86, 15.415], [0.0, 0.0, 13.223], [0.0, 17.158, 13.223], [0.0, 14.298, 13.223], [0.0, 11.439, 13.223], [0.0, 8.579, 13.223], [0.0, 5.719, 13.223], [0.0, 2.86, 13.223], [1.445, 1.43, 13.421], [1.445, 18.588, 13.421], [1.445, 15.728, 13.421], [1.445, 12.868, 13.421], [1.445, 10.009, 13.421], [1.445, 7.149, 13.421], [1.445, 4.29, 13.421], [1.445, 1.43, 11.411], [1.445, 18.588, 11.411], [1.445, 15.728, 11.411], [1.445, 12.868, 11.411], [1.445, 10.009, 11.411], [1.445, 7.149, 11.411], [1.445, 4.29, 11.411], [0.0, 2.86, 11.201], [0.0, 0.0, 11.201], [0.0, 17.158, 11.201], [0.0, 14.298, 11.201], [0.0, 11.439, 11.201], [0.0, 8.579, 11.201], [0.0, 5.719, 11.201], [0.0, 2.86, 9.048], [0.0, 0.0, 9.048], [0.0, 17.158, 9.048], [0.0, 14.298, 9.048], [0.0, 11.439, 9.048], [0.0, 8.579, 9.048], [0.0, 5.719, 9.048], [1.445, 4.29, 9.204], [1.445, 1.43, 9.204], [1.445, 18.588, 9.204], [1.445, 15.728, 9.204], [1.445, 12.868, 9.204], [1.445, 10.009, 9.204], [1.445, 7.149, 9.204], [1.445, 4.29, 7.258], [1.445, 1.43, 7.258], [1.445, 18.588, 7.258], [1.445, 15.728, 7.258], [1.445, 12.868, 7.258], [1.445, 10.009, 7.258], [1.445, 7.149, 7.258], [0.0, 5.719, 7.0], [0.0, 2.86, 7.0], [0.0, 0.0, 7.0], [0.0, 17.158, 7.0], [0.0, 14.298, 7.0], [0.0, 11.439, 7.0], [0.0, 8.579, 7.0]]}, "structure_after_dft": {"cell_A": [[2.889, 0.0, 0.0], [0.0, 20.018, 0.0], [0.0, 0.0, 34.797]], "symbols": ["Mo", "N", "Si", "N", "N", "Si", "N", "Mo", "N", "Si", "N", "N", "Si", "N", "Mo", "N", "Si", "N", "N", "Si", "N", "Mo", "N", "Si", "N", "N", "Si", "N", "Mo", "N", "Si", "N", "N", "Si", "N", "Mo", "N", "Si", "N", "N", "Si", "N", "Mo", "N", "Si", "N", "N", "Si", "N", "Mo", "N", "Si", "N", "N", "Si", "N", "V", "V", "V", "V", "V", "V", "V", "N", "N", "N", "N", "N", "N", "N", "V", "V", "V", "V", "V", "V", "V", "N", "N", "N", "N", "N", "N", "N", "V", "V", "V", "V", "V", "V", "V", "N", "N", "N", "N", "N", "N", "N", "V", "V", "V", "V", "V", "V", "V", "N", "N", "N", "N", "N", "N", "N", "V", "V", "V", "V", "V", "V", "V", "N", "N", "N", "N", "N", "N", "N", "V", "V", "V", "V", "V", "V", "V", "N", "N", "N", "N", "N", "N", "N"], "positions_A": [[1.807, 7.665, 24.126], [1.806, 9.328, 25.377], [1.807, 9.33, 27.113], [3.252, 8.497, 27.606], [1.805, 9.336, 22.883], [1.802, 9.343, 21.147], [3.244, 8.503, 20.639], [3.251, 10.166, 24.137], [3.252, 11.826, 25.4], [3.252, 11.828, 27.135], [4.696, 10.992, 27.624], [3.253, 11.847, 22.913], [3.255, 11.853, 21.181], [4.701, 11.021, 20.68], [1.807, 12.669, 24.166], [1.807, 14.329, 25.424], [1.807, 14.33, 27.158], [3.252, 13.491, 27.647], [1.806, 14.342, 22.937], [1.804, 14.351, 21.204], [3.248, 13.526, 20.694], [3.251, 15.17, 24.187], [3.252, 16.835, 25.438], [3.252, 16.836, 27.171], [4.696, 15.997, 27.664], [3.252, 16.841, 22.956], [3.253, 16.842, 21.227], [4.699, 16.018, 20.732], [1.807, 17.672, 24.196], [1.806, 19.345, 25.43], [1.807, 19.344, 27.164], [3.251, 18.508, 27.663], [1.804, 19.333, 22.946], [1.802, 19.329, 21.214], [3.245, 18.501, 20.724], [3.25, 20.174, 24.18], [3.252, 21.851, 25.407], [3.252, 21.849, 27.141], [4.696, 21.018, 27.645], [3.252, 21.834, 22.921], [3.254, 21.824, 21.189], [4.7, 20.988, 20.71], [1.807, 22.677, 24.155], [1.806, 24.353, 25.381], [1.807, 24.352, 27.117], [3.252, 23.522, 27.62], [1.805, 24.334, 22.888], [1.804, 24.329, 21.152], [3.247, 23.485, 20.66], [3.251, 25.179, 24.129], [3.252, 26.849, 25.37], [3.252, 26.85, 27.106], [4.696, 26.02, 27.606], [3.253, 26.849, 22.88], [3.255, 26.845, 21.145], [4.701, 26.001, 20.658], [-0.09, 17.196, 17.388], [0.109, 14.254, 17.393], [0.013, 11.432, 17.39], [-0.069, 8.577, 17.398], [0.015, 5.723, 17.391], [0.101, 2.907, 17.395], [-0.09, -0.026, 17.388], [1.369, 18.594, 17.69], [1.447, 15.724, 17.626], [1.5, 12.851, 17.677], [1.422, 10.004, 17.661], [1.422, 7.152, 17.659], [1.497, 4.308, 17.68], [1.444, 1.441, 17.629], [1.445, 18.588, 15.586], [1.445, 15.728, 15.586], [1.445, 12.868, 15.586], [1.445, 10.009, 15.586], [1.445, 7.149, 15.586], [1.445, 4.29, 15.586], [1.445, 1.43, 15.586], [0.0, 0.0, 15.443], [0.0, 17.158, 15.443], [0.0, 14.298, 15.443], [0.0, 11.439, 15.443], [0.0, 8.579, 15.443], [0.0, 5.719, 15.443], [0.0, 2.86, 15.443], [0.0, 0.0, 13.251], [0.0, 17.158, 13.251], [0.0, 14.298, 13.251], [0.0, 11.439, 13.251], [0.0, 8.579, 13.251], [0.0, 5.719, 13.251], [0.0, 2.86, 13.251], [1.445, 1.43, 13.446], [1.445, 18.588, 13.446], [1.445, 15.728, 13.446], [1.445, 12.868, 13.446], [1.445, 10.009, 13.446], [1.445, 7.149, 13.446], [1.445, 4.29, 13.446], [1.445, 1.43, 11.427], [1.445, 18.588, 11.427], [1.445, 15.728, 11.427], [1.445, 12.868, 11.427], [1.445, 10.009, 11.427], [1.445, 7.149, 11.427], [1.445, 4.29, 11.427], [0.0, 2.86, 11.23], [0.0, 0.0, 11.23], [0.0, 17.158, 11.23], [0.0, 14.298, 11.23], [0.0, 11.439, 11.23], [0.0, 8.579, 11.23], [0.0, 5.719, 11.23], [0.0, 2.86, 9.095], [0.0, 0.0, 9.095], [0.0, 17.158, 9.095], [0.0, 14.298, 9.095], [0.0, 11.439, 9.095], [0.0, 8.579, 9.095], [0.0, 5.719, 9.095], [1.445, 4.29, 9.233], [1.445, 1.43, 9.233], [1.445, 18.588, 9.233], [1.445, 15.728, 9.233], [1.445, 12.868, 9.233], [1.445, 10.009, 9.233], [1.445, 7.149, 9.233], [1.445, 4.29, 7.286], [1.445, 1.43, 7.286], [1.445, 18.588, 7.286], [1.445, 15.728, 7.286], [1.445, 12.868, 7.286], [1.445, 10.009, 7.286], [1.445, 7.149, 7.286], [0.0, 5.719, 7.006], [0.0, 2.86, 7.006], [0.0, 0.0, 7.006], [0.0, 17.158, 7.006], [0.0, 14.298, 7.006], [0.0, 11.439, 7.006], [0.0, 8.579, 7.006]]}}], "notes_on_the_results": {"notes": ["in the slab's own method the sheet's conduction edge lies at +0.06 eV from the Fermi level, so with 0.1 eV of smearing electrons enter that band and hold the Fermi level there; the electron barrier uses HSE06's edge with its spin–orbit shift, which lies at +0.07 eV from that one"]}, "run_times": ["starting structure from the learned potential PET-MAD, 2 runs (126 to 140 atoms): 114 to 127 s each on 16 vCPUs (AMD EPYC).", "r²SCAN+rVV10 relaxation in our DFT code, 2 runs (126 to 140 atoms): 814 to 1,520 s each on 60 vCPUs (AMD EPYC).", "r²SCAN+rVV10 single point in our DFT code, 2 runs (126 to 140 atoms): 161 to 338 s each on 60 vCPUs (AMD EPYC, Intel Xeon).", "r²SCAN+rVV10 single points on the whole and its two parts in our DFT code, 2 runs (126 to 140 atoms): 163 to 214 s each on 60 vCPUs (AMD EPYC)."]}